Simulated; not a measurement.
{"formula": "MgSiN2", "space_group": "Pna2_1", "property": "point defect", "of": {"defect": "Al on Si's site"}, "method": {"name": "HSE06 supercell at one k-point, with the atoms held where r²SCAN left them after a search in PBEsol, and corrected for its size", "program": "VASP 6.6.1, with our DFT code for the band gap and the permittivities, and pydefect 0.10.1 for the correction", "known_error": "Only two deep acceptors' levels were checked, which were 0.06 and 0.13 eV deeper than measured; it binds localised holes less deeply than our study in r²SCAN, by up to 2 eV in the widest gaps."}, "notes": ["Charges from +1 to −1 were calculated, in a supercell of 64 atoms whose images lie 9.7 Å apart. There, at one mean-value k-point, away from Γ, VASP relaxed seven defect structures with PBEsol, and then, with r²SCAN, the best at each charge that the defect held. A relaxation stops, often at its first step in the second functional, once it is predicted to gain under 4 meV more in the first or 8 meV in the second, and that gain is counted. One that runs out of steps may have up to 50 meV left. The size correction (after Kumagai and Oba) uses a static permittivity of 7.5 to 9.3 by axis.", "Only the nearest neighbours are listed, so longer bonds may be left out.", "The remaining notes are on the crystal's structure and ground state.", "The gap in r²SCAN is typically 20 to 30% too narrow, by our tests."], "caution": "Some of these results are doubtful; see the notes after them.", "values": {"host_band_gap_eV": 5.53, "stable_charges": [0, -1], "further_charges_may_be_stable": true, "transition_levels": [{"charges": "0/-1", "above_valence_band_eV": null, "below_conduction_band_eV": null}]}, "structure": {"cell": {"a": 5.271, "b": 6.454, "c": 4.985}, "sites": [["Mg", "4a", 0.0846, 0.1228, 0], ["Si", "4a", 0.0701, 0.6255, 0.0124], ["N", "4a", 0.0484, 0.5953, 0.3594], ["N", "4a", 0.1094, 0.1557, 0.423]], "relaxed_in": "r²SCAN", "starting_structure": "a calculated one from the Materials Project"}, "ground_state": {"method": "r²SCAN", "program": "our DFT code", "energy_above_hull_meV_per_atom": 0, "magnetic_order": "none"}, "notes_on_the_results": {"notes": ["VASP then ran HSE06 on two of the defect's structures and on the perfect cell, with the atoms held. Those are the states that were stable in r²SCAN or might become so, and the hybrid hasn't tested any other charge. The valence-band top is the perfect cell's highest level, moved by r²SCAN's step from its k-point to the true top, and the gap of 5.5 eV is HSE06's by our DFT code.", "As the Fermi level rises through the gap, the defect's charge goes from 0 to −1. (0/−1) isn't settled: at a charge of 0, the study in r²SCAN, with self-interaction taken out, traps its hole, and the hybrid binds it less than that study does, and by under 0.6 eV if at all, on a structure from that study. It isn't known whether the defect can turn positive.", "Counting from the valence-band top, the study from r²SCAN's energies, in the same gap, has (0/−1) at 1.01 eV. That study's energy at a charge of 0 isn't plain r²SCAN's, whose self-interaction tends to spread a carrier. The trapped hole's energy is taken from its orbital, as calculated in the same structure without that carrier.", "At a charge of −1, it has 4 N at 1.83 to 1.86 Å, where Si had 4 N at 1.73 to 1.76 Å.", "With self-interaction taken out, the study in r²SCAN traps a hole 1.01 eV from the valence-band top, at a charge of 0. Methods can differ by half an eV or more on such a carrier, even on one structure.", "These further numbers aren't settled. A state at a charge of 0 isn't counted, since a carrier is bound less than in r²SCAN with its self-interaction taken out. If it is counted, then by HSE06's own states, at 0 and −1, (0/−1) lies 0.60 eV above the valence-band top.", "No starting structure put a second hole into the first one's distortion, so a state with two may lie lower than any here, which would deepen its level or add one.", "HSE06 often makes so wide a gap too narrow, by a few tenths of an eV or, in the widest, by over 2 eV, so levels may lie further from one edge or both than is given, and one just inside the true gap may be missed.", "The remaining notes are on the crystal's structure and ground state.", "Learned potentials relaxed some other structures of this formula and put them higher, and DFT didn't calculate them, so one may still be lower."]}, "run_times": {"this_property": ["Our DFT code, r²SCAN single point (16 atoms, 72 k-points): 8 s on 4 vCPUs (Intel Xeon).", "Our DFT code, HSE06 single point with band energies (16 atoms, 36 k-points, bands at 1 k-point): 19 s on 16 vCPUs (AMD EPYC).", "Our DFT code, r²SCAN single point with band energies (16 atoms, 108 k-points, bands at 4 k-points): 9 s on 4 vCPUs (AMD EPYC).", "Our DFT code, r²SCAN DFPT Γ-point phonons, permittivity and Born charges with their ground state (16 atoms, 72 k-points, 288-point k-mesh for the field's response in a reduced basis): 4.5 min on 16 vCPUs (AMD EPYC).", "pydefect, finite-size charge corrections, 14 runs: 1 to 3 s each on 4 vCPUs, summing to 29 s.", "Its runs, timed or not, include those on the perfect crystal, and the semilocal search for the defect's structures."]}}